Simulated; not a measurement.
{"formula": "Y2Be2GeO7", "space_group": "P-42_1m", "property": "piezoelectric response", "method": {"name": "r²SCAN, from the Berry phases and stresses of strained cells, the Born charges and the vibrations at Γ, at 0 K", "program": "dft", "known_error": "In our tests of r²SCAN on three crystals like wurtzite, d₃₃ was 2 to 20% from the measured one, and a soft crystal's coefficients, or those whose electrons' and atoms' parts largely cancel, can be much further off."}, "notes": ["The coefficients are the independent ones of one domain, in Voigt's notation, with x along a and y in the plane of a and b. e is for a held strain, and d for a free crystal. Both change sign in the inverted crystal.", "The remaining notes are on the crystal's structure and ground state.", "The gap in r²SCAN is typically 20 to 30% too narrow, by our tests."], "structure": {"cell": {"a": 7.393, "c": 4.785}, "sites": [["Y", "4e", 0.1585, 0.6585, 0.4949], ["Be", "4e", 0.3648, 0.8648, 0.0479], ["Ge", "2a", 0, 0, 0], ["O", "2c", 0, 0.5, 0.8138], ["O", "4e", 0.3577, 0.8577, 0.7182], ["O", "8f", 0.0814, 0.1711, 0.7842]], "relaxed_in": "r²SCAN", "starting_structure": "a measured one from the Crystallography Open Database"}, "values": {"largest_longitudinal_e_C_per_m2": 0.25, "largest_longitudinal_d_pC_per_N": 1.5, "largest_shear_d_pC_per_N": 3.0, "size_of_hydrostatic_d_pC_per_N": 0.0, "largest_longitudinal_g_mV_m_per_N": 14.3, "largest_thickness_coupling_k2_percent": 0.2, "largest_shear_thickness_coupling_k2_percent": 0.6, "largest_clamped_film_e31f_C_per_m2": 0.27, "largest_harvesting_figure_GPa": 0.65, "e_C_per_m2": {"e14": 0.23, "e36": 0.2}, "d_pC_per_N": {"d14": 3.0, "d36": 1.9}, "elastic_constants_GPa": {"C11": 293, "C12": 127, "C13": 91.5, "C33": 289, "C44": 76.6, "C66": 105}}, "ground_state": {"method": "r²SCAN", "program": "dft", "energy_above_hull_meV_per_atom": 0, "magnetic_order": "none"}, "notes_on_the_results": {"notes": ["The longitudinal e is largest in size along (x, y, z) = (0.58, 0.58, 0.58), at +0.25 C/m². Of that, +0.08 comes from the electrons with the atoms held, and +0.17 from the atoms' shifts, to which the vibration at 193 cm⁻¹ (51% Y, 26% Ge and 19% O, by kinetic energy) gives +0.19.", "A plate's most nearly longitudinal thickness vibration has a coupling k² of up to 0.2%, with the plate's normal along (x, y, z) = (0.55, 0.55, 0.63). Along it, the static permittivity with the cell held is 11.9, and the stiffness against stretching is 277 GPa. A shear thickness vibration's k² is up to 0.6%, with the normal along the lattice's [110]. Its motion is along (x, y, z) = (0.00, 0.00, 1.00), with an e of 0.23 C/m² in size and a stiffness at zero field of 76.6 GPa. The static permittivity along that normal is 13.5.", "In a film that its substrate holds in the plane, the transverse coefficient e₃₁,f, which is the charge on its faces for a stretch in the plane, is up to 0.27 C/m² in size, with the film's normal along (x, y, z) = (0.44, 0.78, 0.44). With that normal, e₃₁,f is −0.27 C/m² for a stretch along (x, y, z) = (−0.64, −0.06, 0.76), against −0.08 for one across that. Of the −0.27, −0.08 comes from the electrons with the atoms held, and −0.19 from the atoms' shifts, to which the vibration at 193 cm⁻¹ (51% Y, 26% Ge and 19% O, by kinetic energy) gives −0.28. The harvesting figure e₃₁,f²/ε is up to 0.65 GPa, with the normal along (x, y, z) = (0.45, 0.76, 0.47), where the film's relative permittivity is 12.6.", "In size, the largest longitudinal d is 1.5 pC/N, along (x, y, z) = (0.58, 0.58, 0.58). The largest voltage coefficient g of a plate with electrodes on its faces, which is d over the free crystal's permittivity, both along its normal, is 14.3 mV m/N, along (x, y, z) = (0.55, 0.55, 0.62). The largest shear coefficient of any cut is 3.0 pC/N in size, with the field along a, and the shear in the plane normal to the field. The crystal isn't polar, so an equal pressure on all sides gives no polarisation."]}, "run_times": {"this_property": ["r²SCAN DFPT Γ-point phonons, permittivity and Born charges with their ground state (24 atoms, 45 k-points, further k-points of its own for the field's response): 47 s on 16 vCPUs (Intel Xeon).", "r²SCAN single point with Berry-phase polarisation, 3 runs (24 atoms, 96 k-points): 20 to 24 s each on 4 vCPUs (Intel Xeon), summing to 67 s.", "r²SCAN single point with Berry-phase polarisation, 2 runs (24 atoms, 96 k-points): 12 to 16 s each on 16 vCPUs (Intel Xeon).", "Together these used 24 vCPU-minutes."]}}